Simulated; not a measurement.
{"reaction": "Hf(NMe2)3(NEtMe) → Hf(NHMe)(NMe2)3 + C2H4", "what": "Loss of an alkene from NEtMe in tris(dimethylamido)(ethylmethylamido)hafnium, in the gas", "ligands": {"NMe2": "dimethylamido", "NEtMe": "ethylmethylamido", "NHMe": "methylamido"}, "about": "Each species is calculated as one uncharged molecule in vacuum, in its lowest form found, whatever its form in a real solid, liquid or vapour. Molecules are chosen to fill series, and some have never been made.", "series": ["Loss of an alkene from NEtMe in M(NMe2)3(NEtMe), in the gas", "Loss of an alkene from X in Hf(NMe2)3X, in the gas", "Loss of an alkene from NEtMe in Hf(NEtMe)Z3, in the gas"], "method": {"program": "The DFT code, in Gaussian basis sets, with all electrons and scalar relativity (X2C).", "structures": "Shapes, conformers and spins were searched with the learned potential OrbMol-v2. The lowest few of each spin were then relaxed in PBE0-D3(BJ), which also gave the harmonic vibrations. That used x2c-TZVPPall on C and H, and the energies' basis on other atoms.", "energies": "Single points on those structures, each with a search for lower electronic states, in x2c-TZVPPall (quadruple zeta from K on) with added diffuse functions, and with no counterpoise correction. Open shells are unrestricted, and so is a singlet where that lowers it. Each species has the spin that is lowest in ωB97M-V, which is the main method. ωB97M(2) is a double hybrid.", "CCSD(T)": "On restricted Hartree–Fock orbitals, in x2c-TZVPPall, plus MP2's change on going to x2c-QZVPPall with added diffuse functions. Hf to Hg instead have cc-pwCVTZ-PP and cc-pwCVQZ-PP, with core potentials. The valence is correlated, with any shells just under it, and the rest is frozen. It isn't extrapolated to a complete basis.", "thermal_terms": "An ideal gas at 1 bar, of rigid rotors with PBE0-D3(BJ)'s unscaled harmonic vibrations. The entropy of modes under about 100 cm⁻¹ is damped by Grimme's formula. Only one conformer counts, so entropies and free energies of floppy molecules are rough. All the methods share these terms, and the spin–orbit shift.", "charges_and_bond_orders": "Intrinsic charges and spin populations come from the DFT code's own form of intrinsic atomic orbitals, and bond orders are Wiberg–Mayer indices in similar orbitals.", "spin_orbit_coupling": "Its shift is that of self-consistent two-component PBE0, in a triple-zeta basis with spin–orbit core potentials on heavy atoms. A light degenerate radical has its first-order lowering instead, and a free F, Cl or Br atom has its hydride's shift plus that lowering (an atom's from the DFT code's built-in PBE atom)."}, "check_against_measurements": "This kind of step is unchecked, as the check had no such case. On 16 measured enthalpies of reductive elimination (of H2, CH4, SiH4 or a halogen, mostly from groups 13 and 14), ωB97M-V is off by a mean of 11 kJ/mol (3.7%), and passes the marks that were set beforehand.", "check_of_the_search": "Of 139 random reactions that were searched again, with 2.5 times the effort and other random starts, 0 of 263 species and 2 of 32 saddles came out over 4 kJ/mol lower. The largest fall in a barrier was 41 kJ/mol (13%). The reaction enthalpies moved by a mean of 0.1 kJ/mol (0.04%). That leaves out 1 whose repeat hadn't ended.", "products_less_reactants": {"enthalpy_at_298_K_kJ_per_mol": {"ωB97M-V": 86.5, "PBE0-D3(BJ)": 99.2, "r²SCAN-D4": 90.6, "ωB97M(2)": 90.5, "CCSD(T)": 84.2}, "agreement": "The 5 values agree on its sign. They span 15 kJ/mol, or 17% of ωB97M-V's.", "its_parts_kJ_per_mol": {"ωB97M-V electronic energy": 96.7, "spin–orbit shift": 0.0, "PBE0-D3(BJ) zero-point energy": -14.4, "heating to 298 K": 4.2}, "PBE0-D3(BJ)_entropy_at_298_K_J_per_mol_K": 179, "ωB97M-V_Gibbs_energy_at_1_bar_kJ_per_mol": {"298 K": 33, "500 K": -4, "700 K": -40}, "D3(BJ)_dispersion's_part_of_PBE0's_value_kJ_per_mol": 18.1}, "barrier": {"path": "One step, in the reactant's spin, in which a hydrogen moves from the alkyl group's second carbon to the ligand's donor atom, whose bond to that group breaks. No other mechanism was searched, and one may be faster.", "search": "It's the lowest found in 48 tries with the learned potential OrbMol-v2, refined in PBE0-D3(BJ). Only the potential's own saddle, which lies close by, was followed downhill to both sides.", "check_against_measurements": "This kind of step is unchecked, as the check had no such case. A check on 9 measured activation energies (of β-hydride elimination from alkyls of B, Al and Ga, and of the decay of SiH4, Si2H6 and GeH4) missed its marks, as only 5 gave a saddle in PBE0. With ωB97M-V added for such saddles, 9 of the same cases give one, and ωB97M-V is off by a mean of 10 kJ/mol (6.3%), and most on Si2H6, whose saddle lies under its products. Its changes between like molecules are 83% off, and too few are clear for a verdict.", "from_the_separate_reactants_to_the_saddle_without_tunnelling": {"enthalpy_at_298_K_kJ_per_mol": {"ωB97M-V": 277.8, "PBE0-D3(BJ)": 270.6, "r²SCAN-D4": 266.6, "ωB97M(2)": 278.2, "CCSD(T)": 276.0}, "agreement": "The 5 values agree on its sign. They span 12 kJ/mol, or 4% of ωB97M-V's.", "its_parts_kJ_per_mol": {"ωB97M-V electronic energy": 292.6, "spin–orbit shift": 0.0, "PBE0-D3(BJ) zero-point energy": -14.8, "heating to 298 K": -0.1}, "PBE0-D3(BJ)_entropy_at_298_K_J_per_mol_K": -1, "ωB97M-V_Gibbs_energy_at_1_bar_kJ_per_mol": {"298 K": 278, "500 K": 278, "700 K": 279}, "D3(BJ)_dispersion's_part_of_PBE0's_value_kJ_per_mol": -1.6}, "saddle_in_PBE0-D3(BJ)": {"imaginary_wavenumber_cm⁻¹": 929, "breaking": [{"bond": "C–H", "length_Å": 1.715, "order": 0.3}, {"bond": "N–C", "length_Å": 1.542, "order": 0.88}], "forming": [{"bond": "N–H", "length_Å": 1.146, "order": 0.56}], "moving_hydrogen's_intrinsic_charge_e": 0.27, "centre's_intrinsic_charge_e": 1.38, "atoms_Å": "Hf 0.000 0.000 0.000; C -0.855 0.860 2.916; N 0.034 0.940 1.786; C 1.124 1.863 2.010; H -1.312 1.833 3.144; H -0.326 0.531 3.821; H -1.658 0.146 2.728; H 1.784 1.917 1.136; H 1.743 1.563 2.866; H 0.763 2.883 2.201; C -2.875 -0.631 0.169; N -1.590 -1.228 -0.114; C -1.693 -2.619 -0.473; H -2.768 0.429 0.436; H -3.380 -1.123 1.011; H -3.549 -0.679 -0.697; H -2.317 -2.761 -1.367; H -0.706 -3.035 -0.683; H -2.141 -3.212 0.336; C 2.884 -1.195 0.488; N 1.704 -1.011 -0.315; C 1.817 -1.608 -1.629; H 3.770 -0.758 0.008; H 2.762 -0.726 1.466; H 3.096 -2.260 0.653; H 2.675 -1.208 -2.183; H 0.934 -1.390 -2.244; H 1.922 -2.700 -1.572; C 1.377 1.688 -3.386; C 1.143 2.133 -1.975; N -0.172 1.402 -1.636; C -1.329 2.284 -1.790; H 2.264 1.068 -3.516; H 1.365 2.490 -4.124; H 0.002 0.951 -2.674; H 1.906 1.807 -1.257; H 0.978 3.203 -1.818; H -2.258 1.716 -1.715; H -1.292 2.752 -2.781; H -1.334 3.066 -1.029"}}, "rates": {"method": "Transition-state theory for this one path, with no tunnelling or recrossing. It's capped where the step or its reverse would outrun the collisions of hard spheres 5 Å across. It's the forward rate alone, in the high-pressure limit, so a small molecule at a reactor's pressure can be far slower, and a surface far faster. The rates aren't checked against measurements, and an error of 10 kJ/mol changes one 8-fold at 300 °C. The methods share their entropies, whose error can be tenfold too, and isn't in the spread.", "200 °C": {"log10_of_the_rate_per_s": {"ωB97M-V": -17.7, "PBE0-D3(BJ)": -16.9, "r²SCAN-D4": -16.5, "ωB97M(2)": -17.8, "CCSD(T)": -17.5}, "spread_across_methods_in_powers_of_ten": 1.3, "in_ωB97M-V": {"set_by": "the saddle", "ΔH_kJ_per_mol": 278, "log10_of_the_prefactor_of_exp(−ΔH/RT)_per_s": 13.0}}, "300 °C": {"log10_of_the_rate_per_s": {"ωB97M-V": -12.3, "PBE0-D3(BJ)": -11.7, "r²SCAN-D4": -11.3, "ωB97M(2)": -12.4, "CCSD(T)": -12.2}, "spread_across_methods_in_powers_of_ten": 1.1, "in_ωB97M-V": {"set_by": "the saddle", "ΔH_kJ_per_mol": 278, "log10_of_the_prefactor_of_exp(−ΔH/RT)_per_s": 13.0}}, "400 °C": {"log10_of_the_rate_per_s": {"ωB97M-V": -8.5, "PBE0-D3(BJ)": -7.9, "r²SCAN-D4": -7.6, "ωB97M(2)": -8.5, "CCSD(T)": -8.4}, "spread_across_methods_in_powers_of_ten": 0.9, "in_ωB97M-V": {"set_by": "the saddle", "ΔH_kJ_per_mol": 278, "log10_of_the_prefactor_of_exp(−ΔH/RT)_per_s": 13.1}}}, "species": [{"species": "Hf(NMe2)3(NEtMe)", "name": "tris(dimethylamido)(ethylmethylamido)hafnium", "formula": "C9H26HfN4", "spin": "singlet", "starts_relaxed": {"by the learned potential": 40, "by DFT, until clearly higher": 2}, "in_PBE0-D3(BJ)": {"bonds_to_the_centre": [{"ligand": "NMe2", "count": 3, "distances_Å": {"Hf–N": 2.04}, "bond_order": 0.94, "relaxed_force_constant_N_per_m": 293, "ligand's_intrinsic_charge_e": -0.35}, {"ligand": "NEtMe", "count": 1, "distances_Å": {"Hf–N": 2.034}, "bond_order": 0.97, "relaxed_force_constant_N_per_m": 291, "ligand's_intrinsic_charge_e": -0.32}], "angles_degrees": {"N–Hf–N": [106, 107, 108, 110, 112, 113]}, "centre's_charge_e": {"intrinsic": 1.36, "Bader": 2.44}, "dipole_moment_D": 0.37, "highest_filled_level_eV": -5.75, "orbital_gap_eV": 5.47, "zero_point_energy_kJ_per_mol": 927.6, "entropy_at_298_K_J_per_mol_K": 653, "strongest_harmonic_infrared_bands_[cm⁻¹,km/mol]": [[991, 360], [1286, 258], [2955, 242], [2962, 731], [2992, 315]], "atoms_Å": "Hf 0.000 0.000 0.000; C -0.281 -0.280 3.060; N 0.289 0.463 1.966; C 1.049 1.597 2.427; H -0.954 0.340 3.671; H 0.495 -0.675 3.733; H -0.864 -1.130 2.697; H 1.459 2.160 1.584; H 1.894 1.291 3.062; H 0.435 2.290 3.022; C -2.976 -0.229 -0.997; N -1.848 -0.808 -0.317; C -2.139 -2.130 0.181; H -2.733 0.764 -1.382; H -3.848 -0.126 -0.334; H -3.295 -0.844 -1.853; H -2.452 -2.810 -0.626; H -1.256 -2.576 0.650; H -2.945 -2.123 0.930; C 1.181 -2.293 -1.606; N 1.367 -1.435 -0.462; C 2.583 -1.743 0.246; H 1.153 -3.355 -1.319; H 0.238 -2.068 -2.115; H 1.990 -2.177 -2.343; H 2.599 -2.787 0.592; H 2.691 -1.100 1.122; H 3.471 -1.602 -0.389; C 1.963 1.112 -2.749; C 1.053 2.177 -2.178; N 0.233 1.696 -1.097; C -0.672 2.714 -0.610; H 2.627 0.707 -1.983; H 2.575 1.524 -3.553; H 1.383 0.281 -3.158; H 1.660 3.032 -1.837; H 0.412 2.573 -2.982; H -1.275 2.342 0.231; H -1.377 3.049 -1.384; H -0.137 3.602 -0.241"}}, {"species": "Hf(NHMe)(NMe2)3", "name": "tris(dimethylamido)(methylamido)hafnium", "formula": "C7H22HfN4", "spin": "singlet", "starts_relaxed": {"by the learned potential": 32, "by DFT, until clearly higher": 2}, "in_PBE0-D3(BJ)": {"bonds_to_the_centre": [{"ligand": "NHMe", "count": 1, "distances_Å": {"Hf–N": 2.036}, "bond_order": 1.0, "relaxed_force_constant_N_per_m": 299, "ligand's_intrinsic_charge_e": -0.35}, {"ligand": "NMe2", "count": 2, "distances_Å": {"Hf–N": 2.042}, "bond_order": 0.92, "relaxed_force_constant_N_per_m": 288, "ligand's_intrinsic_charge_e": -0.36}, {"ligand": "NMe2", "count": 1, "distances_Å": {"Hf–N": 2.031}, "bond_order": 0.97, "relaxed_force_constant_N_per_m": 297, "ligand's_intrinsic_charge_e": -0.33}], "angles_degrees": {"N–Hf–N": [108, 109, 110, 111]}, "centre's_charge_e": {"intrinsic": 1.38, "Bader": 2.45}, "dipole_moment_D": 0.37, "highest_filled_level_eV": -5.71, "orbital_gap_eV": 5.41, "zero_point_energy_kJ_per_mol": 779.0, "entropy_at_298_K_J_per_mol_K": 613, "strongest_harmonic_infrared_bands_[cm⁻¹,km/mol]": [[988, 358], [1214, 141], [1291, 156], [2962, 640], [2994, 429]], "atoms_Å": "Hf 0.000 0.000 0.000; C 2.087 -2.360 -0.260; N 1.788 -0.975 0.034; H 1.183 -2.876 -0.595; H 2.458 -2.910 0.614; H 2.831 -2.470 -1.059; H 2.614 -0.489 0.358; C -2.299 -1.450 1.579; N -1.522 -1.308 0.376; C -1.937 -2.237 -0.646; H -3.371 -1.281 1.396; H -1.981 -0.730 2.337; H -2.202 -2.456 2.014; H -1.800 -3.283 -0.332; H -2.998 -2.112 -0.908; H -1.359 -2.093 -1.565; C 0.324 1.129 2.736; N 0.034 1.498 1.372; C -0.202 2.910 1.223; H 1.214 1.648 3.121; H -0.510 1.361 3.415; H 0.521 0.053 2.820; H -0.419 3.155 0.181; H 0.671 3.503 1.530; H -1.053 3.249 1.833; C 0.625 0.885 -2.970; N -0.281 0.780 -1.857; C -1.595 1.284 -2.175; H 0.255 0.334 -3.849; H 0.766 1.929 -3.285; H 1.602 0.477 -2.708; H -1.574 2.352 -2.439; H -2.047 0.748 -3.023; H -2.276 1.172 -1.324"}}, {"species": "C2H4", "name": "ethylene", "formula": "C2H4", "smiles": "C=C", "spin": "singlet"}], "run_times": ["search over shapes, conformers and spins, with the learned potential OrbMol-v2, 3 runs (6 to 40 atoms): 14 to 667 s each on 4 vCPUs (AMD EPYC).", "PBE0-D3(BJ) relaxations and vibrations, in the DFT code, 2 runs (34 to 40 atoms): 935 to 1,166 s each on 16 vCPUs (AMD EPYC).", "single points in four functionals, with PBE0's charges and bond orders, in the DFT code, 3 runs (34 to 40 atoms): 245 to 1,179 s each on 16 vCPUs (AMD EPYC, Intel Xeon).", "PBE0-D3(BJ) relaxations and vibrations, in the DFT code (6 atoms): 10 s on 4 vCPUs (AMD EPYC).", "single points in four functionals, with PBE0's charges and bond orders, in the DFT code (6 atoms): 17 s on 4 vCPUs (AMD EPYC).", "PBE0 single points without and with spin–orbit coupling, in the DFT code, 3 runs (34 to 40 atoms): 36 to 44 s each on 16 vCPUs (AMD EPYC).", "CCSD(T) in a triple-zeta basis, and MP2 in a quadruple-zeta one, in the DFT code, 2 runs (34 to 40 atoms): 73 to 181 s each on one H100.", "PBE0 single points without and with spin–orbit coupling, in the DFT code (6 atoms): 3 s on 4 vCPUs (AMD EPYC).", "CCSD(T) in a triple-zeta basis, and MP2 in a quadruple-zeta one, in the DFT code (6 atoms): 5 s on 4 vCPUs (AMD EPYC).", "search for the saddle point, with the learned potential OrbMol-v2 (40 atoms): 1,809 s on 4 vCPUs (AMD EPYC).", "PBE0-D3(BJ) saddle search and vibrations, in the DFT code (40 atoms): 491 s on 16 vCPUs (AMD EPYC).", "CCSD(T) in a triple-zeta basis, and MP2 in a quadruple-zeta one, in the DFT code (40 atoms): 130 s on one H200."]}